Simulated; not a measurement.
{"series": "Decomposition of MF in the gas", "what_changes": "the metal M", "about": "These values are gathered from the members' own records, and the series may have further members that aren't given here. A pair of members is compared in the methods that have both. The methods disagree on it if two put it in opposite orders, each by more than any stated margin, and it's otherwise too close to tell if one is within that margin. Signs are counted likewise. A percentage is null where the mean size is within the margin. Agreement between methods doesn't show that they're right.", "quantities": [{"quantity": "log10 of the forward rate per second of the first step of decomposition, or of a ceiling on it, at 300 °C", "methods_and_checks": ["Single points in Gaussian bases in the DFT code, on PBE0-D3(BJ) structures, for the single steps that a search with the learned potential OrbMol-v2 found likeliest. Saddles have transition-state theory's rates, and bonds that break without one a ceiling, from rejoining at every collision. The rates are for 10 Pa of the vapour in 100 Pa of N2, and are forward ones alone, so less is lost where the products rejoin. Surfaces, chains and routes of several steps aren't counted, and can be far faster. Against 5 measured rates of silanes' and aluminium alkyls' eliminations at high pressure, the rates were off by a mean factor of 18.1 in ωB97M-V, 19.8 in PBE0-D3(BJ) and 86.0 in r²SCAN-D4. As free-energy barriers, in ωB97M-V, 8 differences between them of over 0.2 eV (0.68 on average) were 29% off, and 100% had the right sign. So ωB97M-V missed our pass mark (tenfold, with differences under 50% off and 85% right in sign). No transition metal's rate was checked, nor the slowing at low pressure."], "members": [{"member": "AlF", "note": "In ωB97M-V at 300 °C the fastest is AlF → Al + F, which has only a ceiling. It's for single molecules, with no oligomer counted.", "ωB97M-V": -54.7, "PBE0-D3(BJ)": -52.0, "r²SCAN-D4": -53.0, "ωB97M(2)": -54.1, "CCSD(T)": -53.7}, {"member": "CuF", "note": "In ωB97M-V at 300 °C the fastest is CuF → Cu + F, which has only a ceiling. It's for single molecules, with no oligomer counted. Its own record has doubts.", "ωB97M-V": -30.6, "PBE0-D3(BJ)": -28.1, "r²SCAN-D4": -30.5, "ωB97M(2)": -30.1, "CCSD(T)": -30.0}], "agreement": {"margin": 0.5, "all methods": {"on_each_member's_sign": {"agree": 2, "disagree": 0}, "on_each_pair's_order": {"agree": 1, "disagree": 0}}, "PBE0-D3(BJ) against ωB97M-V": {"on_each_member's_sign": {"agree": 2, "disagree": 0}, "on_each_pair's_order": {"agree": 1, "disagree": 0}, "mean_difference": 2.6, "mean_absolute_difference_as_percent_of_the_mean_size": 6.1, "mean_absolute_difference_in_changes_between_members_as_percent_of_their_mean_size": 0.8}, "r²SCAN-D4 against ωB97M-V": {"on_each_member's_sign": {"agree": 2, "disagree": 0}, "on_each_pair's_order": {"agree": 1, "disagree": 0}, "mean_difference": 0.9, "mean_absolute_difference_as_percent_of_the_mean_size": 2.1, "mean_absolute_difference_in_changes_between_members_as_percent_of_their_mean_size": 6.6}, "ωB97M(2) against ωB97M-V": {"on_each_member's_sign": {"agree": 2, "disagree": 0}, "on_each_pair's_order": {"agree": 1, "disagree": 0}, "mean_difference": 0.55, "mean_absolute_difference_as_percent_of_the_mean_size": 1.3, "mean_absolute_difference_in_changes_between_members_as_percent_of_their_mean_size": 0.4}, "CCSD(T) against ωB97M-V": {"on_each_member's_sign": {"agree": 2, "disagree": 0}, "on_each_pair's_order": {"agree": 1, "disagree": 0}, "mean_difference": 0.8, "mean_absolute_difference_as_percent_of_the_mean_size": 1.9, "mean_absolute_difference_in_changes_between_members_as_percent_of_their_mean_size": 1.7}}}]}